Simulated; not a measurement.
{"formula": "ZrMo2", "space_group": "Fd-3m", "property": "the elastic constants, and the bulk, shear and Young's moduli", "method": {"name": "small strains, starting from the crystal as relaxed in revPBE+D3", "program": "our DFT code", "run_in": "revPBE+D3", "as_run": ["Our DFT code strained the relaxed crystal, in revPBE+D3."], "in_general": "The cell is strained slightly along each independent direction, its atoms are relaxed, and the elastic constants are read from the stresses, in the ground state's own method and magnetic order. The moduli are Hill's means for a dense polycrystal at 0 K. They say how a perfect crystal gives at first, and nothing of when it yields or breaks. Our DFT code, VASP or ABINIT gives the forces and stresses, and our own scripts fit the constants to them. Outside our DFT code they also relax the atoms, and they correct VASP's stress for its cutoff."}, "notes": ["Our DFT code strained the relaxed crystal, in revPBE+D3."], "structure": {"origin_choice": 2, "cell": {"a": 7.498}, "sites": [["Zr", "8a", 0.125, 0.125, 0.125], ["Mo", "16d", 0.5, 0.5, 0.5]], "relaxed_in": "revPBE+D3", "starting_structure": "a measured one from the Crystallography Open Database"}, "values": {"bulk_modulus_in_GPa": 204, "shear_modulus_in_GPa": 64, "Young's_modulus_in_GPa": 174}, "notes_on_the_results": {"notes": ["Elastic constants in GPa (atoms relaxed under strains of about 2%): C₁₁ = 278, C₁₂ = 167, C₄₄ = 71.1.", "A polycrystal, by Hill's mean: bulk modulus 204 GPa, shear modulus 64.2 GPa, Young's modulus 174 GPa, Poisson's ratio 0.36."]}, "run_times": {"this_calculation": ["Our DFT code, revPBE+D3 relaxation in a fixed cell for the elastic constants, 2 runs (6 atoms, 13×13×13 k-mesh, 3 steps): 13 s each on 16 vCPUs (AMD EPYC)."]}}